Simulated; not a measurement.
{"formula": "TiSe", "space_group": "P2_1/m", "property": "one free layer's structure and bands, and the energy to peel it off the crystal", "method": {"name": "r²SCAN+rVV10", "program": "dft", "known_error": "In our tests its exfoliation energies lay within the wide scatter of measurements for three crystals and 35% under the one measurement for a fourth, and of gapless layers only graphene has been compared, whose work function it put 0.3 eV too low."}, "notes": ["The layer's values leave out spin–orbit coupling.", "The shortest contact between the crystal's layers is Se–Se.", "The layer was relaxed with about 14 Å of vacuum between its images, keeping its symmetry, and wasn't tested for distortions or unstable vibrations. Its cell is converged to about 0.3% by its stress, with any steps made between relaxations in fixed cells.", "The space group and the ground state are the bulk crystal's, as are the sizes of the errors in the later notes, though their warnings about the method hold for the layer too."], "structure": {"free_layer": {"layer_group_in_its_standard_setting": "p2_1/m11", "cell": {"a": 3.387, "b": 3.392, "gamma": 90.0}, "columns": ["element", "x", "y", "height_Å"], "atoms": [["Ti", 0.25, 0.7652, -0.824], ["Ti", 0.75, 0.2348, 0.824], ["Se", 0.75, 0.2613, -1.829], ["Se", 0.25, 0.7387, 1.829]], "relaxed_in": "r²SCAN+rVV10"}, "bulk_crystal": {"cell": {"a": 3.392, "b": 3.387, "c": 6.427, "beta": 90.53}, "sites": [["Ti", "2e", 0.2416, 0.25, 0.1303], ["Se", "2e", 0.2537, 0.25, 0.7157]], "relaxed_in": "r²SCAN+rVV10", "starting_structure": "a calculated one from the Alexandria database"}}, "values": {"exfoliation_energy_meV_per_Å2": 30.8, "exfoliation_energy_meV_per_atom": 89, "layer_band_gap_eV": 0.0, "layer_states_at_fermi_level_per_eV_per_atom": 0.59, "layer_work_function_eV": 3.91, "layer_magnetic_order": "none", "layer_thickness_between_outermost_nuclei_Å": 3.66, "layer_strain_when_freed_percent": 0.0, "layer_spacing_in_the_crystal_Å": 6.43, "shortest_contact_between_layers_Å": 3.66}, "ground_state": {"method": "r²SCAN+rVV10", "program": "dft", "energy_above_hull_meV_per_atom": 73, "magnetic_order": "none"}, "notes_on_the_results": {"notes": ["The remaining notes are on the crystal's structure and ground state.", "The crystal lies 73 meV per atom above another structure of this formula, one built by analogy with a form of TiS, in space group P-6m2.", "Another structure of this formula, a measured one (COD 1538229) in space group Pnma, lies 54 meV per atom below the crystal."]}, "run_times": {"this_property": ["r²SCAN+rVV10 single point, 5 runs (4 atoms): from 9 s (2,816 k-points) to 19 s (256 k-points, spin-polarised, cell with vacuum) on 16 vCPUs (AMD EPYC), summing to 71 s.", "r²SCAN+rVV10 single point, 2 runs (4 atoms, 256 k-points, cell with vacuum): 13 to 19 s each on 4 vCPUs (AMD EPYC).", "r²SCAN+rVV10 relaxation in a fixed cell, 3 runs (4 atoms, 256 k-points, cell with vacuum, 5 steps): 9 to 13 s each on 16 vCPUs (AMD EPYC), summing to 33 s.", "r²SCAN+rVV10 single point with band energies (4 atoms, 256 k-points, bands at 325 k-points, cell with vacuum): 11 s on 16 vCPUs (AMD EPYC).", "Together these used 33 vCPU-minutes."]}}